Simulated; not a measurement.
{"formula": "Ca2PCl", "space_group": "C2/c", "property": "relaxed structure and formation energy", "method": {"name": "r²SCAN+rVV10", "program": "dft"}, "notes": ["A learned potential took the relaxation's first steps, and DFT finished it. No distortion of lower symmetry was looked for, except any that an order of spins or orbitals brings, so the crystal may be unstable against one.", "The hull is built from a list of measured and predicted phases of these elements, in the same method. Most of those were relaxed by a learned potential and then loosely by DFT, which in a few left the potential's cell as it was.", "A label such as Ca1 counts that element's sites, in the structure's order.", "The formation energy is relative to fcc Ca, black P (measured enthalpies usually start from red P or else from white P, which lies higher) and Cl₂ molecules.", "The gap in r²SCAN+rVV10 is typically 20 to 30% too narrow, by our tests."], "structure": {"cell": {"a": 8.192, "b": 16.291, "c": 7.194, "beta": 124.5}, "sites": [["Ca", "8f", 0.2132, 0.0631, 0.2221], ["Ca", "8f", 0.2351, 0.1882, 0.7216], ["P", "4e", 0, 0.193, 0.25], ["P", "4e", 0, 0.9323, 0.25], ["Cl", "4e", 0, 0.444, 0.25], ["Cl", "4e", 0, 0.6807, 0.25]], "relaxed_in": "r²SCAN+rVV10", "before_relaxation": {"source": "a guess, made by putting other elements into another crystal's structure, and relaxing or resizing it with learned potentials", "space_group": "C2/c", "cell": {"a": 8.218, "b": 16.378, "c": 7.279, "beta": 124.22}, "sites": [["Ca", "8f", 0.2112, 0.0629, 0.2183], ["Ca", "8f", 0.2326, 0.1884, 0.7168], ["P", "4e", 0, 0.1929, 0.25], ["P", "4e", 0, 0.932, 0.25], ["Cl", "4e", 0, 0.4429, 0.25], ["Cl", "4e", 0, 0.6813, 0.25]]}}, "values": {"formation_energy_eV_per_atom": -1.979, "energy_above_hull_meV_per_atom": 0, "cohesive_energy_eV_per_atom": 4.3, "band_gap_eV": 1.68, "gap_is_direct": true, "least_direct_gap_eV": 1.68, "density_g_per_cm3": 2.46, "volume_Å3_per_atom": 24.73, "magnetic_order": "none", "dimensions_of_bonding": 3, "is_polar": false, "nearest_neighbours_Å": {"Ca–P": 2.8, "Ca–Cl": 2.95}, "neighbours": {"Ca1": "3 P (1 at 2.81, 1 at 2.82 and 1 at 2.83 Å) and 3 Cl (1 at 2.95, 1 at 2.96 and 1 at 3.14 Å) [CaP₃Cl₃ octahedron, angles 81 to 97°]", "Ca2": "3 P (1 at 2.80, 1 at 2.83 and 1 at 2.84 Å) and 3 Cl (1 at 2.96, 1 at 2.98 and 1 at 3.14 Å) [CaP₃Cl₃ octahedron, angles 85 to 94°]", "P1": "6 Ca (2 at 2.80, 2 at 2.82 and 2 at 2.83 Å)", "P2": "6 Ca (2 at 2.81, 2 at 2.83 and 2 at 2.84 Å)", "Cl1": "6 Ca (2 at 2.96, 2 at 2.98 and 2 at 3.14 Å)", "Cl2": "6 Ca (2 at 2.95, 2 at 2.96 and 2 at 3.14 Å)"}, "shortest_distances_of_other_pairs_Å": {"Ca–Ca": 3.74}, "lowest_mixture_of_other_formulas": [{"formula": "Ca8P5Cl", "space_group": "I-4", "share_of_atoms": 0.5, "formation_energy_eV_per_atom": -1.535, "structure_is_from": "Alexandria"}, {"formula": "Ca3PCl3", "space_group": "Pm-3m", "share_of_atoms": 0.5, "formation_energy_eV_per_atom": -2.365, "structure_is_from": "the Materials Project"}], "energy_above_that_mixture_meV_per_atom": -30}, "notes_on_the_results": {"notes": ["Through its 3 P and 3 Cl, each Ca shares edges with 12 Ca, and corners with 6 Ca (Ca–P/Cl–Ca 171 to 177°).", "Another structure of this formula, one built by analogy with a form of Ca₂PI, in space group R-3m, lies 18 meV per atom above the crystal.", "The relaxed crystal is itself among the listed phases, one built by analogy with a form of Ca₂AsCl.", "No moments survive from a start with parallel spins.", "The band gap is direct, at Γ. The conduction bands are as low at the zone-boundary point k = (0, 1, 0.5), to within 0.01 eV. Here k is in the reciprocal axes of the conventional cell."], "on_the_method": {"known_error": "On compounds with a large volume per atom in our tests, it missed measured formation enthalpies by 0.06 eV per atom and volumes by 1.7% on average. Its competing phases and elements may have used any of our builds. Put on one zero, their energies agreed within 0.13 meV per atom in nine of ten, but about one magnetic run in fifty ended in another state."}}, "run_times": {"relaxation_and_ground_state": ["The learned potential PET-MAD, first guess at the structure, which DFT may not use (16 atoms): 11 s on 4 vCPUs (AMD EPYC).", "r²SCAN+rVV10 single point, 2 runs (16 atoms): 10 s (36 k-points, spin-polarised) and 13 s (120 k-points) on 16 vCPUs (Intel Xeon).", "r²SCAN+rVV10 relaxation (16 atoms, 36 k-points, 5 steps): 13 s on 16 vCPUs (Intel Xeon).", "r²SCAN+rVV10 single point with band energies, 2 runs (16 atoms, 36 k-points): 7 s (bands at 44 k-points) and 9 s (bands at 10 k-points) on 16 vCPUs.", "Together these used 15 vCPU-minutes."]}}